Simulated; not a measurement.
{"formula": "Cs2CuVSe4", "space_group": "Fddd", "property": "relaxed structure and formation energy", "method": {"name": "r²SCAN+rVV10", "program": "dft"}, "notes": ["A learned potential took the relaxation's first steps, and DFT finished it. No distortion of lower symmetry was looked for, except any that an order of spins or orbitals brings, so the crystal may be unstable against one.", "The hull is built from a list of measured and predicted phases of these elements, in the same method. Most of those were relaxed by a learned potential and then loosely by DFT, which in a few left the potential's cell as it was.", "In our tests the cohesive energies of 22 transition metals missed by 0.4 eV per atom on average, and a compound carries its elements' errors in proportion.", "The formation energy is relative to bcc Cs, fcc Cu, bcc V and trigonal Se.", "r²SCAN+rVV10 puts Cu's and Ag's filled d levels too high, so such a compound's gap is typically 0.6 to 1.1 eV too narrow, and can close."], "values": {"formation_energy_eV_per_atom": -1.105, "energy_above_hull_meV_per_atom": 0, "cohesive_energy_eV_per_atom": 3.78, "band_gap_eV": 1.2, "gap_is_direct": false, "least_direct_gap_eV": 1.49, "density_g_per_cm3": 4.59, "volume_Å3_per_atom": 31.48, "magnetic_order": "none", "dimensions_of_bonding": 3, "is_polar": false, "nearest_neighbours_Å": {"V–Se": 2.3, "Cu–Se": 2.4, "Cs–Se": 3.58}, "neighbours": {"Cs": "8 Se at 3.58 to 3.82 Å", "Cu": "4 Se at 2.40 Å and 2 V at 2.82 Å [CuSe₄ tetrahedron, angles 103 to 113°]", "V": "4 Se at 2.30 Å and 2 Cu at 2.82 Å [VSe₄ tetrahedron]", "Se": "1 V at 2.30 Å, 1 Cu at 2.40 Å (V–Se–Cu 74°) and 4 Cs at 3.58 to 3.82 Å"}, "lowest_mixture_of_other_formulas": [{"formula": "Cs3VSe4", "space_group": "Pnma", "share_of_atoms": 0.5, "formation_energy_eV_per_atom": -1.328, "structure_is_from": "Alexandria"}, {"formula": "CsCu2VSe4", "space_group": "Ama2", "share_of_atoms": 0.5, "formation_energy_eV_per_atom": -0.848, "structure_is_from": "OQMD"}], "energy_above_that_mixture_meV_per_atom": -16}, "structure": {"origin_choice": 2, "cell": {"a": 5.646, "b": 14.346, "c": 24.872}, "sites": [["Cs", "16g", 0.125, 0.125, 0.4455], ["Cu", "8a", 0.125, 0.125, 0.125], ["V", "8b", 0.125, 0.125, 0.625], ["Se", "32h", 0.1097, 0.2828, 0.9284]], "relaxed_in": "r²SCAN+rVV10", "before_relaxation": {"source": "a calculated one, made by putting other elements into a structure from the Materials Project or the Crystallography Open Database and relaxing it with the learned potential PET-OMat", "space_group": "Fddd", "origin_choice": 2, "cell": {"a": 5.688, "b": 14.782, "c": 25.815}, "sites": [["Cs", "16g", 0.125, 0.125, 0.4471], ["Cu", "8a", 0.125, 0.125, 0.125], ["V", "8b", 0.125, 0.125, 0.625], ["Se", "32h", 0.1088, 0.2845, 0.927]]}}, "notes_on_the_results": {"notes": ["Through its 4 Se, Cu shares edges with 2 V. Through its 4 Se, V shares edges with 2 Cu. That count leaves out Cs.", "Another structure of this formula, one from our own calculations in space group Fddd too but with its atoms arranged differently, lies 8 meV per atom above the crystal.", "No moments survive from a start with parallel spins.", "The band gap is indirect, from a point near k = (0.57, 0.08, 0.08) to Γ. The least direct gap lies at a point near k = (0.6, 0, 0). Here k is in the reciprocal axes of the conventional cell."], "on_the_method": {"known_error": "On compounds with a large volume per atom in our tests, it missed measured formation enthalpies by 0.06 eV per atom and volumes by 1.7% on average. Its competing phases and elements may have used any of our builds. Put on one zero, their energies agreed within 0.13 meV per atom in nine of ten, but about one magnetic run in fifty ended in another state."}}, "run_times": {"relaxation_and_ground_state": ["The learned potential PET-OMat, first guess at the structure, which DFT may not use (16 atoms): 8 s on 4 vCPUs (Intel Xeon).", "r²SCAN+rVV10 single point (16 atoms, 20 k-points, spin-polarised): 38 s on 4 vCPUs (Intel Xeon).", "r²SCAN+rVV10 single point (16 atoms, 80 k-points): 9 s on 16 vCPUs (Intel Xeon).", "r²SCAN+rVV10 relaxation (16 atoms, 20 k-points, 6 steps): 25 s on 16 vCPUs (Intel Xeon).", "r²SCAN+rVV10 single point with band energies (16 atoms, 20 k-points, bands at 45 k-points): 15 s on 16 vCPUs (Intel Xeon).", "r²SCAN+rVV10 single point with band energies (16 atoms, 20 k-points, bands at 12 k-points): 18 s on 4 vCPUs (Intel Xeon).", "Together these used 17 vCPU-minutes."]}}